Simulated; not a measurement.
{"formula": "RbOsOBr4", "space_group": "C2/m", "property": "band gap", "method": {"name": "HSE06, without phonons or spin–orbit coupling", "program": "dft", "known_error": "In our one test on a magnet of a 4d or 5d metal HSE06's gap was about 2 eV wider than the measured one, and in 44 magnetic insulators of 3d metals it missed by 0.7 eV on average."}, "notes": ["Whether the gap is direct is judged in the zone of the magnetic cell, which is twice as large as the crystal's primitive cell and folds its bands.", "HSE06 with spin–orbit coupling isn't set up here for magnets.", "Spin–orbit coupling, which is left out, may change this gap.", "The remaining notes are on the crystal's structure and ground state.", "r²SCAN+rVV10 can choose the wrong magnetic order, or give one to a crystal that really has none."], "caution": "Some of these results are doubtful; see the notes after them.", "values": {"band_gap_eV": 0.49, "gap_type": "indirect", "least_direct_gap_eV": 0.6, "band_gap_with_spin_orbit_eV": null}, "structure": {"cell": {"a": 12.967, "b": 3.764, "c": 7.9, "beta": 108.75}, "sites": [["Rb", "2a", 0, 0, 0], ["Os", "2d", 0, 0.5, 0.5], ["O", "2c", 0, 0, 0.5], ["Br", "4i", 0.3507, 0, 0.2031], ["Br", "4i", 0.3588, 0, 0.6507]], "relaxed_in": "r²SCAN+rVV10", "starting_structure": "a calculated one from the Open Quantum Materials Database"}, "ground_state": {"method": "r²SCAN+rVV10", "program": "dft", "energy_above_hull_meV_per_atom": 30, "band_gap_eV": 0.09, "magnetic_order": "antiferromagnetic"}, "notes_on_the_results": {"notes": ["HSE06 was started in more than one way, since it can stay in whichever state of an open shell it begins with.", "The run that is given began from a filling of the orbitals that a search in PBEsol+U had found, with a U on the d or f orbitals in its semilocal first stage alone.", "It ends 1.0 meV per atom below the state that HSE06 reaches from r²SCAN+rVV10's moments alone, on the same structure.", "Another state of the electrons lies only 1.0 meV per atom above this one in HSE06, and has a gap of about 0.4 eV, so the result hangs on a very small difference in energy.", "The moments change markedly in HSE06: one on Os is 0.28 μB, against 0.91 μB in r²SCAN+rVV10.", "The remaining notes are on the crystal's structure and ground state.", "The ground state leaves out spin–orbit coupling, which is strong on Os, and can change or remove the moments, and with them the order and any gap.", "A further run with spin–orbit coupling ended with markedly other moments than the ground state's, which may or may not be the coupling's doing."]}, "run_times": {"this_property": ["HSE06 single point with band energies, 2 runs (14 atoms, 18 k-points, bands at 7 k-points, spin-polarised): 87 s to 3.5 min each on 16 vCPUs (Intel Xeon).", "PBEsol+U single point, 2 runs (14 atoms, 12 k-points, spin-polarised): 6 to 8 s each on 4 vCPUs (AMD EPYC).", "PBEsol+U search for the lowest filling of the orbitals (14 atoms, 12 k-points, spin-polarised, light settings): 97 s on 4 vCPUs (AMD EPYC).", "HSE06 single point with band energies, 4 runs (14 atoms, 18 k-points, spin-polarised): from 15 min to 30 min (both of those: bands at 15 k-points) on 16 vCPUs (Intel Xeon), summing to 86 min.", "Together these used 24 vCPU-hours."]}}